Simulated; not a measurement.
{"formula": "V6WFe5", "space_group": "Immm", "property": "relaxed structure and formation energy", "method": {"name": "r²SCAN", "program": "dft", "known_error": "On magnetic metals in our tests, it missed measured formation enthalpies by 0.08 eV per atom and volumes by 2% on average. Its competing phases and elements may have used any of our builds. Put on one zero, their energies agreed within 0.13 meV per atom in nine of ten, but about one magnetic run in fifty ended in another state."}, "notes": ["A learned potential took the relaxation's first steps, and DFT finished it. No distortion of lower symmetry was looked for, except any that an order of spins or orbitals brings, so the crystal may be unstable against one.", "The values with spin–orbit coupling rest on a further run, with no atom moved and the spins started along c. All the others leave it out.", "The hull is built from a list of measured and predicted phases of these elements, in the same method. Most of those were relaxed by a learned potential and then loosely by DFT, which in a few left the potential's cell as it was.", "In our tests the cohesive energies of 22 transition metals missed by 0.4 eV per atom on average, and a compound carries its elements' errors in proportion.", "The states at the Fermi level are averaged over about 0.1 eV.", "A label such as V1 counts that element's sites, in the structure's order.", "The formation energy is relative to bcc V, bcc W and ferromagnetic bcc Fe.", "Our list of phases has no other structure of this formula, so none was compared.", "r²SCAN puts the magnetic metals Cr, Fe and Co too low in energy beside many of their compounds, so one that has been made can seem unstable, most of all where that element is among its competing phases. In our tests, the formation energies of CoSb, Co₂P, Zr₂Co, HfCo₂, FeGe, FeSi and Cr₃Si lay about 0.1 to 0.2 eV per atom above measured ones, but those of Pt's alloys with Cr or Fe (CrPt₃, FePt, FePt₃ and Fe₃Pt) lay about as far below.", "r²SCAN can give a metal moments that are too large, or that the real one lacks, and can choose the wrong order."], "structure": {"cell": {"a": 4.194, "b": 5.919, "c": 12.575}, "sites": [["V", "4g", 0, 0.2549, 0], ["V", "8l", 0, 0.2475, 0.3313], ["W", "2b", 0, 0.5, 0.5], ["Fe", "2c", 0.5, 0.5, 0], ["Fe", "4i", 0, 0, 0.1676], ["Fe", "4j", 0.5, 0, 0.3322]], "relaxed_in": "r²SCAN", "before_relaxation": {"source": "a calculated one from the Alexandria database", "space_group": "Immm", "cell": {"a": 4.132, "b": 5.851, "c": 12.346}, "sites": [["V", "4g", 0, 0.2575, 0], ["V", "8l", 0, 0.2459, 0.3306], ["W", "2b", 0, 0.5, 0.5], ["Fe", "2c", 0.5, 0.5, 0], ["Fe", "4i", 0, 0, 0.1694], ["Fe", "4j", 0.5, 0, 0.3318]]}}, "values": {"formation_energy_eV_per_atom": -0.043, "energy_above_hull_meV_per_atom": 63, "cohesive_energy_eV_per_atom": 4.99, "band_gap_eV": 0.0, "states_at_fermi_level_per_eV_per_atom": 0.75, "unenhanced_sommerfeld_coefficient_mJ_per_K2_per_mol_of_atoms": 1.77, "density_g_per_cm3": 8.18, "volume_Å3_per_atom": 13.01, "magnetic_order": "ferrimagnetic", "kind_of_order_is_decided_in_this_method": true, "net_moment_μB_per_formula_unit": 3.71, "formation_energy_with_spin_orbit_eV_per_atom": -0.04, "band_gap_with_spin_orbit_eV": 0.0, "states_at_fermi_level_with_spin_orbit_per_eV_per_atom": 0.77, "dimensions_of_bonding": 3, "is_polar": false, "nearest_neighbours_Å": {"V–Fe": 2.53, "V–W": 2.58}, "neighbours": {"V1": "6 Fe (2 at 2.55, 2 at 2.56 and 2 at 2.59 Å), 2 W at 2.58 Å and 6 V (1 at 2.90, 4 at 2.98 and 1 at 3.02 Å)", "V2": "7 Fe at 2.53 to 2.58 Å, 1 W at 2.60 Å and 6 V (3 at 2.93, 2 at 2.98 and 1 at 2.99 Å)", "W": "8 V (4 at 2.58 and 4 at 2.60 Å) and 6 Fe (2 at 2.96 and 4 at 2.97 Å)", "Fe1": "8 V (4 at 2.55 and 4 at 2.58 Å), 2 W at 2.96 Å and 4 Fe at 2.97 Å", "Fe2": "8 V (2 at 2.53, 4 at 2.57 and 2 at 2.59 Å), 4 Fe (2 at 2.95 and 2 at 2.96 Å) and 2 W at 2.97 Å", "Fe3": "8 V (2 at 2.54 and 6 at 2.56 Å) and 6 Fe (2 at 2.95, 2 at 2.96 and 2 at 2.97 Å)"}, "lowest_mixture_of_other_formulas": [{"formula": "VFe2", "space_group": "I4/mmm", "share_of_atoms": 0.475, "formation_energy_eV_per_atom": -0.127, "structure_is_by_analogy": true}, {"formula": "V3Fe", "space_group": "P4/mmm", "share_of_atoms": 0.4, "formation_energy_eV_per_atom": -0.085, "structure_is_by_analogy": true}, {"formula": "VW2", "space_group": "I4/mmm", "share_of_atoms": 0.125, "formation_energy_eV_per_atom": -0.096, "structure_is_from": "OQMD"}], "energy_above_that_mixture_meV_per_atom": 63}, "run_times": {"relaxation_and_ground_state": ["The learned potential PET-OMat, first guess at the structure, which DFT may not use (12 atoms): 6 s on 4 vCPUs (AMD EPYC).", "r²SCAN single point (12 atoms, 64 k-points, spin-polarised): 50 s on 4 vCPUs (AMD EPYC).", "r²SCAN relaxation, 2 runs (12 atoms, 243 k-points, spin-polarised, 6 steps): 18 to 21 s each on 16 vCPUs (AMD EPYC).", "r²SCAN single point (12 atoms, 320 k-points, light settings): 17 s on 4 vCPUs (AMD EPYC).", "r²SCAN single point, 80 runs (spin-polarised): from 7 s to 66 s (both of those: 12 atoms, 320 k-points, light settings) on 16 vCPUs, summing to 35 min.", "r²SCAN single point with band energies (12 atoms, 560 k-points, bands at 235 k-points, spin-polarised): 70 s on 16 vCPUs (Intel Xeon).", "r²SCAN single point with density of states (12 atoms, 135 k-points, 1,080-point k-mesh for the density of states, spin-polarised): 15 s on 16 vCPUs (AMD EPYC).", "r²SCAN+SOC single point with density of states (12 atoms, 135 k-points, 1,080-point k-mesh for the density of states): 51 s on 16 vCPUs (AMD EPYC).", "Together these used 10 vCPU-hours."]}}